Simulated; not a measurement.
{"formula": "LaMgZn17", "space_group": "R3m", "property": "optical response and colour of a metal", "method": {"name": "r²SCAN", "program": "dft", "known_error": "In our tests on 21 metals, its reflectance near 633 nm missed the measured one by 4 percentage points in the median, but by 19 to 28 in copper, TiN and AuAl₂, and in an earlier test by 38 in VN."}, "notes": ["The spectrum is that of independent particles, without local fields or spin–orbit coupling. The free electrons' damping isn't calculated, but taken as 0.1 eV. The transitions between bands are smeared by 0.1 eV, and their lifetimes, which would smooth peaks and dips, are left out.", "A reflectance is a flat surface's at normal incidence, and the colour is that of its mirror reflection in daylight. They and ε are means over polarisations. The film is free-standing and has that mean ε, and the sunlight is AM1.5G. The sphere is far smaller than the wavelength, and a value for a range is a mean over photon energy. The dip is the lowest clear local minimum from 390 to 750 nm, and its place is only rough.", "r²SCAN misplaces the f levels of La, so the transitions from or to them are unreliable.", "The lowest plasmon is taken as the first energy at which ε₁ rises through zero with an ε₂ under 2, or under 5 if that zero is sharp. The strongest peak of energy loss can lie far higher. Over 8 eV ε₁ often grazes zero, so the plasmon can be many eV wide, and another zero could have counted. Its energy hasn't been tested against measurement."], "values": {"unscreened_plasma_energy_of_free_electrons_eV": 3.98, "least_unscreened_plasma_energy_over_polarisations_eV": 3.73, "polarisation_of_plasmon_and_onset": "none, as they are those of the mean ε", "lowest_plasmon_eV": 12.28, "interband_onset_eV": null, "reflectance_percent": {"450 nm": 75, "550 nm": 74, "633 nm": 72, "650 nm": 72}, "permittivity_at_633_nm": {"ε1": -18, "ε2": 40}, "dip_in_reflectance": {"wavelength_nm": 720, "reflectance_percent": 71}, "interband_ε2": {"0.5 eV": 169, "0.75 eV": 104, "1 eV": 62, "1.25 eV": 51, "1.5 eV": 48, "2 eV": 38, "3 eV": 13, "5 eV": 4.1}, "plasmonic_quality_−ε1/ε2_at_633_nm": 0.45, "colour_CIELAB": {"L*": 89, "a*": -1, "b*": -1, "C*": 1}, "sunlight_absorbed_by_an_opaque_piece_percent": 26, "daylight_through_a_10_nm_film_percent": 10, "width_of_hyperbolic_range_eV": 0.0, "absorption_of_a_small_sphere_in_water_um2_per_um3": {"400 to 700 nm": 8.3, "700 to 1350 nm": 2.7}, "mean_interband_ε2_from_800_to_2500_nm": 78}, "structure": {"cell": {"a": 8.912, "c": 13.109}, "sites": [["La", "3a", 0, 0, -0.0003], ["Mg", "3a", 0, 0, 0.2951], ["Zn", "3a", 0, 0, 0.5566], ["Zn", "3a", 0, 0, 0.7572], ["Zn", "9b", 0.1665, 0.8335, 0.1473], ["Zn", "9b", 0.1702, 0.8298, 0.4981], ["Zn", "9b", 0.1708, 0.8292, 0.8396], ["Zn", "18c", 0.0393, 0.3663, 0.3281]], "relaxed_in": "r²SCAN", "starting_structure": "a calculated one from the Alexandria database"}, "ground_state": {"method": "r²SCAN", "program": "dft", "energy_above_hull_meV_per_atom": 58, "magnetic_order": "none"}, "notes_on_the_results": {"notes": ["The free electrons' plasma energy is 3.98 eV (4.1 across c and 3.7 along c). With the transitions between bands, the lowest plasmon lies at 12.28 eV, where the mean ε₁ rises through zero and ε₂, with the free electrons' part, is 0.71.", "The mean ε₂ of the transitions between bands is already over 1 at 0.3 eV, the lowest energy that is looked at, so no onset is given. A clear window, in which it stays under 1 just above the plasmon, is looked for only where the plasmon lies under 5 eV.", "The absorption of a small sphere of it in water has no strong, clear peak between 0.5 and 5 eV, but rises to 79 μm² per μm³ by 5 eV. The sphere's plasmon needs ε₁ near −3.5 and a small ε₂.", "From 0.3 eV, the lowest energy that is looked at, to 0.46 eV, ε₁ is negative for one polarisation and positive for another. But to count as hyperbolic it has to be larger in size than ε₂ in both, and no such range is 0.05 eV wide. Within that stretch it comes nearest at 0.30 eV, where ε is −48 + 250i across c and 57 + 246i along c."]}, "run_times": {"this_property": ["r²SCAN single point with independent-particle optics (19 atoms, 200 k-points, 217 bands, k·p interpolation between the k-points): 4.1 min on 4 vCPUs (Intel Xeon)."]}}